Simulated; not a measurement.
{"formula": "Be2MnF6", "space_group": "C2/c", "property": "orbital make-up of the electronic states", "method": {"name": "r²SCAN+U (U = 1.7 eV on Mn), with Löwdin's projections of the states", "program": "our DFT code", "known_error": "In our tests on eleven compounds of Cr to Ni, VASP's U, which acts on other orbitals than our DFT code's, gave the d states 1 to 9 points more of the valence edge, in one made the lowest empty state another band's, and moved the d states' centre up by up to 0.4 eV and the anion's p down by up to 0.6 in the five where those were compared, while another choice of orbitals often changes a share by 10 to 60% of itself."}, "notes": ["Our DFT code projects the states on free atoms' orbitals, made orthogonal by Löwdin's method, and our own script averages over energy, so counts and shares are approximate.", "A shell's centre is the mean energy of the middle 80% of its filled states, over all its element's atoms, and its marks are the means around their 10% and 90% points. Its count includes its share of the bonds, so a formally empty shell has one too.", "What a shell has below the lowest energy that is counted, as in the 2s bands of N, O and F, is left out, so its count can be short.", "Energies are from the valence-band top, and states are counted down to −12 eV. A shell may have gaps between its marks, so its centre is a mean and needn't be a level. Weight in a distant band can pull a mark far out, and the centre too.", "The U lowers the filled states of the shell that it acts on and raises the empty ones, so these figures depend on its size.", "The shares of the highest filled and the lowest empty state are means over any states that are degenerate with them. Those within 0.3 eV can differ, since a flatter band nearby can outweigh that state.", "The remaining notes are on the crystal's structure and ground state.", "In our tests on five chlorides and bromides, the gap in r²SCAN with a U was up to 1.5 eV too narrow. We have tested no fluoride, whose gap may be several eV too narrow.", "r²SCAN+U can choose the wrong magnetic order, or give one to a crystal that really has none."], "caution": "Some of these results are doubtful; see the notes after them.", "values": {"filled_shells": {"Mn 3d": {"electrons_per_atom": 5.1, "centre_eV": -1.6, "lower_mark_eV": -5.0, "upper_mark_eV": -0.2}, "F 2p": {"electrons_per_atom": 5.6, "centre_eV": -4.45, "lower_mark_eV": -6.4, "upper_mark_eV": -3.0}}, "shares_within_0.3_eV_of_the_valence_band_top_percent": {"Mn 3d": 71, "F 2p": 27, "the rest": 2}, "shares_within_0.3_eV_of_the_conduction_band_bottom_percent": {"F 2p": 4, "the rest": 96}, "shares_of_the_highest_filled_state_percent": {"Mn 3d": 68, "F 2p": 30, "the rest": 2}, "shares_of_the_lowest_empty_state_percent": {"F 2p": 2, "the rest": 98}, "other_spins_edge_below_the_valence_band_top_eV": 2.77, "other_spins_edge_above_the_conduction_band_bottom_eV": 0.67, "top_and_bottom_have_opposite_spins": false}, "structure": {"cell": {"a": 9.709, "b": 9.009, "c": 5.148, "beta": 108.54}, "sites": [["Be", "8f", 0.2021, 0.0791, 0.2297], ["Mn", "4e", 0, 0.3782, 0.25], ["F", "8f", 0.1263, 0.4338, 0.6612], ["F", "8f", 0.1474, 0.0072, 0.4554], ["F", "8f", 0.1535, 0.2404, 0.1927]], "relaxed_in": "r²SCAN+U (U = 1.7 eV on Mn)", "starting_structure": "a calculated one from the Alexandria database"}, "ground_state": {"method": "r²SCAN+U", "program": "our DFT code", "energy_above_hull_meV_per_atom": 18, "magnetic_order": "ferromagnetic", "kind_of_order_is_decided_in_this_method": false}, "notes_on_the_results": {"notes": ["The rest of the states lies in shells that aren't named, such as most elements' outer s, or in no orbital, as between the atoms. At the conduction-band bottom it is so large that the named shells are a poor description. Most metals' empty p shells aren't projected on, so their neighbours' counts and shares take in part of that weight.", "The remaining notes are on the crystal's structure and ground state.", "The magnetic order is undecided, since the lowest states are too close to rank with confidence.", "The gap depends on the order: in r²SCAN+U and on the same k-points, another state, with opposed spins and no net moment, has a gap that is 0.35 eV wider."]}, "run_times": {"this_property": ["Our DFT code, r²SCAN+U single point with density of states (18 atoms, 80 k-points, 972-point k-mesh for the density of states, spin-polarised): 1.8 min on 16 vCPUs (Intel Xeon)."]}}